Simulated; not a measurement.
{"formula": "Rb3AcU2O9", "space_group": "P-3m1", "property": "spin–orbit splittings at the band edges", "method": {"name": "r²SCAN with spin–orbit coupling", "program": "dft", "known_error": "In our tests on 11 semiconductors with no atom heavier than tellurium, r²SCAN's split-off energies were typically 5% under the measured ones (in Carrier and Wei, arXiv:cond-mat/0403409), while its gaps are usually too narrow, and its spin splittings have had only one test against measurement (Sakano et al., arXiv:1205.3005)."}, "notes": ["The bands, and so the gap, were made self-consistent with spin–orbit coupling, with no atom moved.", "The crystal has an inversion, which with time reversal keeps every level twofold, so no band's spins are split.", "The remaining notes are on the crystal's structure and ground state.", "Where empty 5f levels set the gap, that in r²SCAN can be far narrower than a hybrid functional's, and we haven't tested it against measurement.", "With spin–orbit coupling a gap in r²SCAN is usually too narrow, so it needn't be nearer the real one than the gap without."], "values": {"r²SCAN_gap_without_the_coupling_eV": 2.09, "r²SCAN_gap_with_the_coupling_eV": 1.48, "valence_top_at": "Γ", "conduction_bottom_at": "A", "valence_spin_splitting_meV": 0, "valence_spin_splitting_coefficient_α_eV_Å": 0, "conduction_spin_splitting_meV": 0, "conduction_spin_splitting_coefficient_α_eV_Å": 0}, "structure": {"cell": {"a": 6.281, "c": 7.731}, "sites": [["Rb", "1a", 0, 0, 0], ["Rb", "2d", "1/3", "2/3", 0.3333], ["Ac", "1b", 0, 0, 0.5], ["U", "2d", "1/3", "2/3", 0.8435], ["O", "3e", 0.5, 0, 0], ["O", "6i", 0.1818, 0.8182, 0.6918]], "relaxed_in": "r²SCAN", "starting_structure": "a calculated one from the Alexandria database"}, "ground_state": {"method": "r²SCAN", "program": "dft", "energy_above_hull_meV_per_atom": 23, "magnetic_order": "none"}, "notes_on_the_results": {"notes": ["Without the coupling, the valence edge at Γ has three levels within 3.3 meV. With it, the second pair of levels there lies 8.3 meV lower than the first, and the third 1.02 eV lower. The closest fit to one threefold level has a split-off energy of 1.02 eV. That doesn't count as a value, since without the coupling another level lies 565 meV lower, and the coupling here may be strong enough to mingle the two.", "Without the coupling, the conduction edge isn't a threefold level that lies clear of the other bands, so it gets no split-off energy."]}, "run_times": {"this_property": ["r²SCAN+SOC single point with band energies (15 atoms, 36 k-points, with a search for the band edges over many further k-points): 2.4 min on 16 vCPUs (Intel Xeon)."]}}